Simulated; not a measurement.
{"formula": "BeO", "space_group": "P6_3mc", "property": "the elastic constants, and the bulk, shear and Young's moduli", "method": {"name": "small strains, starting from the crystal as relaxed in vdW-DF2", "program": "VASP 6.6.1", "run_in": "vdW-DF2", "as_run": ["VASP strained the relaxed crystal, in vdW-DF2."], "in_general": "The cell is strained slightly along each independent direction, its atoms are relaxed, and the elastic constants are read from the stresses, in the ground state's own method and magnetic order. The moduli are Hill's means for a dense polycrystal at 0 K. They say how a perfect crystal gives at first, and nothing of when it yields or breaks. Our DFT code, VASP or ABINIT gives the forces and stresses, and our own scripts fit the constants to them. Outside our DFT code they also relax the atoms, and they correct VASP's stress for its cutoff."}, "notes": ["VASP strained the relaxed crystal, in vdW-DF2."], "structure": {"cell": {"a": 2.735, "c": 4.45}, "sites": [["Be", "2b", "1/3", "2/3", 0], ["O", "2b", "1/3", "2/3", 0.3773]], "relaxed_in": "vdW-DF2", "starting_structure": "a measured one from the Crystallography Open Database"}, "values": {"bulk_modulus_in_GPa": 204, "shear_modulus_in_GPa": 159, "Young's_modulus_in_GPa": 380}, "notes_on_the_results": {"notes": ["Elastic constants in GPa (atoms relaxed under strains of about 1%, x along a and y in the plane of a and b): C₁₁ = 434, C₁₂ = 108, C₁₃ = 73.2, C₃₃ = 463, C₄₄ = 141.", "A polycrystal, by Hill's mean: bulk modulus 204 GPa, shear modulus 159 GPa, Young's modulus 380 GPa, Poisson's ratio 0.19."]}, "run_times": {"this_calculation": ["The learned potential PET-OMat, finite-difference Hessian to precondition DFT's relaxation, 4 runs (4 atoms): 9 s each on 4 vCPUs (AMD EPYC), summing to 36 s.", "VASP, vdW-DF2 relaxation in a fixed cell for the elastic constants, 4 runs (4 atoms, 847 k-points): from 20 s (2 steps) to 54 s (3 steps) on 16 vCPUs (AMD EPYC), summing to 2.3 min.", "Together these used 40 vCPU-minutes."]}}